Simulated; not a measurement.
{"formula": "Ti3W", "space_group": "Cmcm", "property": "relaxed structure and formation energy", "method": {"name": "r²SCAN", "program": "dft", "known_error": "On alloys and other crystals with few anions or none in our tests, it missed measured formation enthalpies by 0.05 eV per atom and volumes by 1.5% on average. Its competing phases and elements may have used one too. Put on one zero, their energies agreed within 0.13 meV per atom in nine of ten, but about one magnetic run in fifty ended in another state."}, "notes": ["A learned potential took the relaxation's first steps, and DFT finished it. No distortion of lower symmetry was looked for, except any that an order of spins or orbitals brings, so the crystal may be unstable against one.", "The values with spin–orbit coupling rest on a further run, with no atom moved. All the others leave it out.", "The hull is built from a list of measured and predicted phases of these elements, in the same method. Most of those were relaxed by a learned potential and then loosely by DFT, which in a few left the potential's cell as it was.", "In our tests the cohesive energies of 22 transition metals missed by 0.4 eV per atom on average, and a compound carries its elements' errors in proportion.", "The states at the Fermi level are averaged over about 0.1 eV.", "A label such as Ti1 counts that element's sites, in the structure's order.", "The formation energy is relative to ω-Ti (lower in r²SCAN than its usual form) and bcc W."], "caution": "Some of these results are doubtful; see the notes after them.", "values": {"formation_energy_eV_per_atom": 0.074, "energy_above_hull_meV_per_atom": 101, "cohesive_energy_eV_per_atom": 5.43, "band_gap_eV": 0.0, "states_at_fermi_level_per_eV_per_atom": 1.41, "unenhanced_sommerfeld_coefficient_mJ_per_K2_per_mol_of_atoms": 3.31, "density_g_per_cm3": 8.22, "volume_Å3_per_atom": 16.53, "magnetic_order": "none", "formation_energy_with_spin_orbit_eV_per_atom": 0.082, "band_gap_with_spin_orbit_eV": 0.0, "states_at_fermi_level_with_spin_orbit_per_eV_per_atom": 1.41, "dimensions_of_bonding": 3, "is_polar": false, "nearest_neighbours_Å": {"Ti–W": 2.69, "Ti–Ti": 2.77}, "neighbours": {"Ti1": "10 Ti at 2.77 to 3.07 Å and 4 W (2 at 3.11 and 2 at 3.34 Å)", "Ti2": "4 W (2 at 2.69, 1 at 2.77 and 1 at 2.82 Å) and 9 Ti at 2.77 to 3.20 Å", "W": "12 Ti at 2.69 to 3.34 Å and 2 W at 3.31 Å"}, "lowest_mixture_of_other_formulas": [{"formula": "Ti", "share_of_atoms": 0.688}, {"formula": "TiW4", "space_group": "R-3m", "share_of_atoms": 0.312, "formation_energy_eV_per_atom": -0.085, "structure_is_from": "our own calculations"}], "energy_above_that_mixture_meV_per_atom": 101}, "structure": {"cell": {"a": 6.665, "b": 8.966, "c": 4.426}, "sites": [["Ti", "4c", 0, 0.1187, 0.25], ["Ti", "8g", 0.2273, 0.3778, 0.25], ["W", "4c", 0, 0.6369, 0.25]], "relaxed_in": "r²SCAN", "before_relaxation": {"source": "a calculated one from the Open Quantum Materials Database", "space_group": "Cmcm", "cell": {"a": 6.567, "b": 9.009, "c": 4.44}, "sites": [["Ti", "4c", 0, 0.1161, 0.25], ["Ti", "8g", 0.2297, 0.3737, 0.25], ["W", "4c", 0, 0.6342, 0.25]]}}, "notes_on_the_results": {"notes": ["Another structure of this formula, one from Alexandria in space group P2_1/m, lies 32 meV per atom below the crystal. That structure has a formation energy of 0.042 eV per atom and 16.8 Å³ per atom, and is listed with 8 atoms in its primitive cell. On its own mesh of k-points, that structure's gap is zero in r²SCAN.", "No lower state came from starting with parallel or opposed spins. The first, coarse run had moments, which died in the relaxation."]}, "run_times": {"relaxation_and_ground_state": ["The learned potential PET-MAD, first guess at the structure, which DFT may not use (8 atoms): 12 s on 4 vCPUs (Intel Xeon).", "r²SCAN single point, 14 runs (8 atoms): from 10 s (64 k-points, spin-polarised) to 64 s (360 k-points, spin-polarised, light settings) on 4 vCPUs, summing to 7.1 min.", "r²SCAN single point, 4 runs (16 atoms, spin-polarised, light settings): from 16 s to 28 s (both of those: 180 k-points) on 16 vCPUs (AMD EPYC), summing to 82 s.", "r²SCAN relaxation, 2 runs (8 atoms, 288 k-points, spin-polarised): 24 s (10 steps) and 25 s (11 steps) on 16 vCPUs (AMD EPYC).", "r²SCAN single point with band energies (8 atoms, 360 k-points, bands at 257 k-points): 7 s on 16 vCPUs (AMD EPYC).", "r²SCAN single point with density of states (8 atoms, 216 k-points, 1,728-point k-mesh for the density of states): 18 s on 16 vCPUs (Intel Xeon).", "r²SCAN+SOC single point with density of states (8 atoms, 216 k-points, 1,728-point k-mesh for the density of states): 29 s on 16 vCPUs (AMD EPYC).", "Together these used 79 vCPU-minutes."]}}